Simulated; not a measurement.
{"subject": "Diffusion of one Ta adatom on bare RuAl(110)", "series": ["Adatoms on bare RuAl(110), in which the adatom changes", "Ta adatoms on bare faces of compounds and semiconductors, in which the substrate changes"], "substrate": "The cell has Al₃₂Ru₃₂ and one adatom, in 11.91 × 10.31 Å at 125°, and is 21.8 Å high. The slab was cut from the bulk crystal, with 4 atomic layers. The lowest 2 are held at the bulk's places. Its lattice constants are r²SCAN+rVV10's. In r²SCAN+rVV10 this slab is slightly lower with weak magnetic moments, which may be an artefact of the functional. The clean slab was relaxed in each semilocal method, also from one random shake, which found nothing lower by over 0.02 eV.", "method": {"rev-vdW-DF2": "Plane-wave PAW in the DFT code, with a cutoff of 420 eV (the middle of a smooth one), 3 × 3 k-points centred on Γ, Gaussian smearing of 0.15 eV extrapolated to zero, and a dipole correction. Sites and saddles were run without spin, unless a test of each found a lower magnetic state. Each site and saddle is converged to 0.03 eV/Å on DFT's own forces, and each saddle's DFT curvature along its path is negative or nearly zero, unless a doubt says otherwise. Forces had an SCF tolerance of 1e-6 eV an atom, which is looser than the default. Each energy had the default, and the program's search for lower electronic states. In a magnetic slab that search keeps the order of the slab's moments.", "r²SCAN+rVV10": "Converged in the same way in the same cell, with a cutoff of 450 eV. Its points began at rev-vdW-DF2's, and it had no search of its own for other sites or paths.", "RPBE": "Converged in the same way in the same cell, with a cutoff of 420 eV. Its points began at rev-vdW-DF2's, and it had no search of its own for other sites or paths.", "search": "The learned potential PET-MAD-S v1.6.0 and then PET-OMat-S v1.0.0, corrected to this case's 13 rev-vdW-DF2 points, proposed the structures. From 9 unlike places it found 2 sites and traced 2 paths between sites. Exchange with the surface's atoms isn't covered. Every energy here is DFT's, but which sites a saddle joins, and the stability of each point in other directions, rest on that corrected potential.", "left_out": "The energies have no zero-point or thermal part, and no spin–orbit coupling. The cell is neutral, and the surface has no defects but those named."}, "known_errors": ["Against 87 measured barriers on flat faces, mostly of metals, r²SCAN+rVV10's median error is 26% (0.08 eV), more often too high than too low, which misses our mark of 20%. Between cases that share an adatom or a substrate and differ by over 0.1 eV, it has the right order in 169 of 186 pairs, with a mean error of 47% of the mean difference. The measurements have errors too, and those of different laboratories sometimes differ severalfold. Only 9 of them aren't on metals (Ge(001), Si(001), TiO2(110), graphene), and there the median error is 31% (0.09 eV), or 26% in PBEsol.", "Against 26 measured adsorption energies of metal atoms, nearly all on metals, r²SCAN+rVV10's median error is 26% (0.53 eV; always guessing the measured median gives 15%), and it binds too strongly in 21. That misses our mark of 10%.", "A harder search from other starts, begun on another potential, was made for 19 random cases of this sort (4 slower ones, on the less symmetric faces above all, had not ended, and may do worse). It changed 1 of 18 barriers by over 0.03 eV (+0.12 eV), and 3 more had a value in only one of the searches. Rearranged structures are only met by chance, and it met one over 0.1 eV below the usual search's lowest in 4 of those cases. In one its lowest site was 0.1 eV (3%) lower.", "Thicker or wider slabs of this sort weren't tried with an adatom."], "meanings": "An adsorption energy is from the clean slab and the free atom, and is negative where the atom binds. A barrier for hopping is the highest saddle on the lowest route that was found from the adatom's lowest site to a copy of it, less that site's energy. A structure counts as rearranged, and not as a site, if an atom of the slab has left its place, or if the adatom lies over 2 Å below where it would touch the slab from above (by covalent radii).", "doubts": ["Some of these results are doubtful; see the notes after them."], "energies_eV": {"barrier for hopping, in the easiest direction": {"rev-vdW-DF2": 1.71, "r²SCAN+rVV10": 1.729, "RPBE": 1.574}, "adsorption energy": {"rev-vdW-DF2": -7.604, "r²SCAN+rVV10": -7.543, "RPBE": -6.719}}, "agreement_between_methods": ["The barrier for hopping spans 0.155 eV among these 3 methods, or 9% of their mean size.", "The adsorption energy spans 0.885 eV among these 3 methods, or 12% of their mean size.", "They agree on the sign of each energy that more than one of them gives."], "rates_per_second": {"about": "At 25, 100, 250 and 400 °C, for crossing one copy of that saddle from the site that its barrier counts from, by transition-state theory with no tunnelling or recrossing. Every method takes rev-vdW-DF2's prefactors, which treat the adatom alone, on a held slab, as a quantum harmonic oscillator. The prefactors haven't been checked against measurements, and an error of 0.1 eV in a barrier changes a rate 49-fold at 25 °C and 5.6-fold at 400 °C.", "hopping, in the easiest direction": {"prefactor": "2.7e12, 2.6e12, 2.6e12, 2.6e12 (from vibrations of 2.2, 3.4 and 5.6 THz at the site, and 3.0 and 5.3 THz across the saddle)", "rev-vdW-DF2": "3.3e-17, 2.1e-11, 8.8e-5, 4.1e-1", "r²SCAN+rVV10": "1.6e-17, 1.2e-11, 5.8e-5, 3.0e-1", "RPBE": "6.6e-15, 1.5e-9, 1.8e-3, 4.3e0", "fastest_over_slowest": "4.2e2, 1.2e2, 31, 14"}}, "routes_in_rev-vdW-DF2": {"barrier for hopping, in the easiest direction": "Routes of this height span the whole plane. On the corrected potential one of them has 2 moves, of 2.6 and 2.6 Å, and advances by (3.0, 0.0) Å."}, "sites_and_saddles_in_rev-vdW-DF2": {"lowest site": {"nearest_neighbours_A": "2 Ru at 2.31", "height_over_the_clean_slab's_outermost_atom_A": 1.75, "most_displaced_atom_of_the_slab": "Al, by 0.10 Å", "adatom's_Bader_charge_e": 0.3, "adatom's_Hirshfeld_moment_muB": 0.0, "change_in_the_work_function_eV": -0.69, "atoms_around_the_adatom_A": "Ta 0.00 0.00 0.00; Ru -1.50 0.00 -1.75; Ru 1.50 0.00 -1.75; Al 0.00 -2.20 -1.74; Al 0.00 2.21 -1.74; Al 0.00 0.00 -3.91; Al -2.98 -2.13 -1.73; Al 2.98 -2.13 -1.73; Al -2.98 2.13 -1.73; Al 2.98 2.13 -1.73"}, "saddle of the hop": {"energy_over_the_lowest_site_eV": 1.71, "nearest_neighbours_A": "1 Ru at 2.25", "height_over_the_clean_slab's_outermost_atom_A": 1.74, "most_displaced_atom_of_the_slab": "Al, by 0.38 Å", "adatom's_Bader_charge_e": 0.24, "adatom's_Hirshfeld_moment_muB": 0.0, "change_in_the_work_function_eV": -0.57, "adatom's_rough_share_of_the_motion_along_the_path": 0.7, "atoms_around_the_adatom_A": "Ta 0.00 0.00 0.00; Ru -0.58 -1.34 -1.72; Al 1.14 0.84 -2.05; Al -2.14 0.71 -1.74; Ru -0.51 2.62 -1.58; Ru 2.37 -1.30 -1.63; Ru -0.56 0.69 -3.87; Al 0.98 -3.46 -1.71"}, "other site 1": {"energy_over_the_lowest_site_eV": 1.311, "nearest_neighbours_A": "2 Ru at 2.42, 2 Al at 2.60", "height_over_the_clean_slab's_outermost_atom_A": 1.75, "most_displaced_atom_of_the_slab": "Ru, by 0.34 Å", "adatom's_Bader_charge_e": 0.26, "adatom's_Hirshfeld_moment_muB": 0.0, "change_in_the_work_function_eV": -0.66, "atoms_around_the_adatom_A": "Ta 0.00 0.00 0.00; Ru 0.00 -1.84 -1.57; Ru 0.00 1.85 -1.57; Al -1.75 0.00 -1.92; Al 1.75 0.00 -1.92; Ru 0.00 0.00 -3.83; Ru -3.02 -2.14 -1.75; Ru 3.02 -2.14 -1.75; Ru -3.02 2.15 -1.75; Ru 3.02 2.15 -1.75"}}, "clean_surface": {"work_function_eV": {"rev-vdW-DF2": 4.91, "r²SCAN+rVV10": 4.83, "RPBE": 4.59}, "top_layer's_d_band_centre_from_the_Fermi_level_eV": {"rev-vdW-DF2": {"Ru": -0.86}}, "largest_Hirshfeld_moment_of_an_atom_muB": {"rev-vdW-DF2": 0.0, "r²SCAN+rVV10": 0.32, "RPBE": 0.0}}, "free_atom": {"moment_muB": {"rev-vdW-DF2": 3.0, "r²SCAN+rVV10": 3.0, "RPBE": 3.0}}, "notes_on_the_results": {"doubts": ["For the saddle of the hop, the program warned in r²SCAN+rVV10 that it couldn't confirm the electronic state as the lowest.", "The clean slab is magnetic in r²SCAN+rVV10 (up to 0.32 μB on an atom), but not in rev-vdW-DF2 and RPBE. That magnetism may be an error of the functional, which its values then carry."]}, "run_times": ["r²SCAN+rVV10 relaxation of a clean slab (64 atoms): 1,254 s on 16 vCPUs (AMD EPYC).", "rev-vdW-DF2 relaxation of a clean slab, 2 runs (64 atoms): 90 to 283 s each on 16 vCPUs (AMD EPYC).", "search for sites and paths on the learned potential PET-MAD-S v1.6.0 (65 atoms): 105 s on 8 vCPUs (AMD EPYC).", "rev-vdW-DF2 single points that steer the search in the DFT code, 3 runs (65 atoms): 16 to 19 s each on one H100.", "search for sites and paths on the learned potential PET-OMat-S v1.0.0, corrected to the DFT points so far, 2 runs (65 atoms): 90 to 137 s each on 8 vCPUs (AMD EPYC, Intel Xeon).", "rev-vdW-DF2 points that settle a minimum, and its search for lower states, in the DFT code, 2 runs (65 atoms): 31 to 33 s each on one H100.", "rev-vdW-DF2 points that settle a saddle, and its search for lower states, in the DFT code (65 atoms): 30 s on one H100.", "rev-vdW-DF2 single point of a clean slab, with the search for lower states, in the DFT code (64 atoms): 183 s on 16 vCPUs (AMD EPYC).", "rev-vdW-DF2 states of a free atom in the DFT code (1 atoms): 31 s on 8 vCPUs (AMD EPYC).", "rev-vdW-DF2 single points for the adatom's vibrations in the DFT code, 2 runs (65 atoms): 19 to 25 s each on one H100.", "r²SCAN+rVV10 single point of a clean slab, with the search for lower states, in the DFT code (64 atoms): 363 s on 16 vCPUs (AMD EPYC).", "r²SCAN+rVV10 states of a free atom in the DFT code (1 atoms): 49 s on 8 vCPUs (AMD EPYC).", "r²SCAN+rVV10 points that settle a minimum, and its search for lower states, in the DFT code (65 atoms): 59 s on one H100.", "r²SCAN+rVV10 points that settle a saddle, and its search for lower states, in the DFT code (65 atoms): 78 s on one H100.", "RPBE relaxation of a clean slab, 2 runs (64 atoms): 79 to 199 s each on 16 vCPUs (AMD EPYC).", "RPBE single point of a clean slab, with the search for lower states, in the DFT code (64 atoms): 186 s on 16 vCPUs (AMD EPYC).", "RPBE states of a free atom in the DFT code (1 atoms): 17 s on 8 vCPUs (AMD EPYC).", "RPBE points that settle a minimum, and its search for lower states, in the DFT code (65 atoms): 26 s on one H100.", "RPBE points that settle a saddle, and its search for lower states, in the DFT code (65 atoms): 26 s on one H100."]}